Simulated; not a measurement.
{"formula": "CaYCuSe3", "space_group": "P2_1/m", "property": "band gap", "method": {"name": "HSE06, without phonons or spin–orbit coupling, but for the values that name the coupling", "program": "dft", "known_error": "In our tests on 80 compounds of Cu or Ag, HSE06 missed the measured gap by 0.35 eV on average, and was usually too narrow."}, "caution": "The crystal's structure or ground state is in some doubt; see the notes after the results.", "structure": {"cell": {"a": 8.258, "b": 3.987, "c": 8.954, "beta": 102.49}, "sites": [["Ca", "2e", 0.1858, 0.25, 0.244], ["Y", "2e", 0.6741, 0.25, 0.1715], ["Cu", "2e", 0.0793, 0.25, 0.58], ["Se", "2e", 0.0904, 0.25, 0.8588], ["Se", "2e", 0.5759, 0.25, 0.8382], ["Se", "2e", 0.7695, 0.25, 0.4923]], "relaxed_in": "r²SCAN", "starting_structure": "a calculated one from the Open Quantum Materials Database"}, "values": {"band_gap_eV": 1.44, "gap_type": "direct", "valence_top_at": "Γ", "conduction_bottom_at": "Γ", "least_direct_gap_eV": 1.44, "band_gap_with_spin_orbit_eV": 1.43}, "ground_state": {"method": "r²SCAN", "program": "dft", "energy_above_hull_meV_per_atom": 6, "band_gap_eV": 0.82, "magnetic_order": "none"}, "notes_on_the_results": {"notes": ["The gap with spin–orbit coupling is HSE06's, less the 0.01 eV that the coupling takes from the gap in r²SCAN on this structure.", "The remaining notes are on the crystal's structure and ground state.", "The crystal's relaxation moved far from the starting structure.", "The crystal lies 6 meV per atom above another structure of this formula, one from OQMD in space group Pnma."]}, "run_times": {"this_property": ["HSE06 single point with band energies (12 atoms, 70 k-points, bands at 3 k-points): 37 s on 16 vCPUs (AMD EPYC).", "r²SCAN+SOC single point with band energies (12 atoms, 60 k-points, with a search for the band edges over many further k-points): 14 s on 16 vCPUs (AMD EPYC).", "Together these used 14 vCPU-minutes.", "Of these, the runs added for a study of the band edges with spin–orbit coupling (methods run: r²SCAN+SOC) used 3.7 vCPU-minutes.", "A calculation may also rest on runs that weren't added for it."]}}